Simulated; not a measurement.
{"formula": "HfZrCuZn", "space_group": "P4mm", "property": "Bader charges", "method": {"name": "r²SCAN, with Bader's analysis of the density", "program": "our DFT code", "known_error": "In our tests on over 100 crystals, our DFT code's and VASP's mean charges of an element differed by 0.01 e in the median, and by about 0.3 e at most, in perchlorates, where our DFT code's match a calculation with all the electrons."}, "notes": ["A Bader charge is not an oxidation state: in a salt it's usually smaller, and in an alloy it also counts how the atoms share the space.", "Our own script averages the atoms' charges, and gives any maximum of the density on a bond between two like atoms of a non-metal or metalloid to those atoms.", "Electrons between the atoms, as in an electride, count as an atom's unless the density has a maximum there.", "The values leave out spin–orbit coupling."], "caution": "The crystal's structure or ground state is in some doubt; see the notes after the results.", "values": {"mean_charges_e": {"Hf": 1.23, "Zr": 1.16, "Cu": -1.26, "Zn": -1.12}, "mean_basin_volumes_Å3": {"Hf": 15.7, "Zr": 16.6, "Cu": 18.5, "Zn": 19.4}}, "structure": {"cell": {"a": 3.249, "c": 6.662}, "sites": [["Hf", "1a", 0, 0, 0], ["Zr", "1a", 0, 0, 0.4866], ["Cu", "1b", 0.5, 0.5, 0.223], ["Zn", "1b", 0.5, 0.5, 0.7498]], "relaxed_in": "r²SCAN", "starting_structure": "a calculated one from the Alexandria database"}, "ground_state": {"method": "r²SCAN", "program": "our DFT code", "energy_above_hull_meV_per_atom": 70, "magnetic_order": "ferromagnetic"}, "notes_on_the_results": {"notes": ["The remaining notes are on the crystal's structure and ground state.", "DFT often gives a metal weak moments that the real one lacks, so this one's may not be real."]}, "run_times": {"this_property": ["Our DFT code, r²SCAN single point with Bader charges (8 atoms, 1,536 k-points, spin-polarised): 4.9 min on 16 vCPUs (AMD EPYC)."]}}